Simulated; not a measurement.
{"formula": "FeNi3", "space_group": "Pmmm", "property": "Bader charges", "method": {"name": "r²SCAN, with Bader's analysis of the density", "program": "our DFT code", "known_error": "In our tests on over 100 crystals, our DFT code's and VASP's mean charges of an element differed by 0.01 e in the median, and by about 0.3 e at most, in perchlorates, where our DFT code's match a calculation with all the electrons."}, "notes": ["Sites are numbered by element in the order of the structure's list, and are given only where an element's atoms differ by 0.05 e or more.", "A Bader charge is not an oxidation state: in a salt it's usually smaller, and in an alloy it also counts how the atoms share the space.", "Our own script averages the atoms' charges, and gives any maximum of the density on a bond between two like atoms of a non-metal or metalloid to those atoms.", "Electrons between the atoms, as in an electride, count as an atom's unless the density has a maximum there.", "The remaining notes are on the crystal's structure and ground state.", "r²SCAN puts the magnetic metals Cr, Fe and Co too low in energy beside many of their compounds, so one that has been made can seem unstable, most of all where that element is among its competing phases.", "r²SCAN can give a metal moments that are too large, or that the real one lacks, and can choose the wrong order."], "values": {"mean_charges_e": {"Fe": 0.42, "Ni": -0.14}, "charges_of_unlike_sites_e": {"Ni1": -0.07, "Ni2": -0.17}, "mean_basin_volumes_Å3": {"Fe": 10.4, "Ni": 11.0}}, "structure": {"cell": {"a": 2.484, "b": 3.499, "c": 4.991}, "sites": [["Fe", "1a", 0, 0, 0], ["Ni", "1c", 0, 0, 0.5], ["Ni", "2t", 0.5, 0.5, 0.2561]], "relaxed_in": "r²SCAN", "starting_structure": "a calculated one from the Alexandria database"}, "ground_state": {"method": "r²SCAN", "program": "our DFT code", "energy_above_hull_meV_per_atom": 57, "magnetic_order": "ferromagnetic"}, "notes_on_the_results": {"notes": ["The remaining notes are on the crystal's structure and ground state.", "The crystal lies 57 meV per atom above another structure of this formula, a measured one (COD 9013941) in space group Pm-3m."]}, "run_times": {"this_property": ["Our DFT code, r²SCAN single point with Bader charges (4 atoms, 4,788 k-points, spin-polarised): 34 s on 16 vCPUs (AMD EPYC)."]}}